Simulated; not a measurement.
{"formula": "La2AuGa", "space_group": "Amm2", "property": "optical response and colour of a metal", "method": {"name": "r²SCAN", "program": "dft", "known_error": "In our tests on 21 metals, its reflectance near 633 nm missed the measured one by 4 percentage points in the median, but by 19 to 28 in copper, TiN and AuAl₂, and in an earlier test by 38 in VN."}, "notes": ["The spectrum is that of independent particles, without local fields or spin–orbit coupling. The free electrons' damping isn't calculated, but taken as 0.1 eV. The transitions between bands are smeared by 0.1 eV, and their lifetimes, which would smooth peaks and dips, are left out.", "A reflectance is a flat surface's at normal incidence, and the colour is that of its mirror reflection in daylight. They and ε are means over polarisations. The film is free-standing and has that mean ε, and the sunlight is AM1.5G. The sphere is far smaller than the wavelength, and a value for a range is a mean over photon energy.", "r²SCAN puts the filled d bands of Au too high, so any transitions from them begin too low, in a true metal by some tenths of an eV. These are the figures of the magnetic order that is given, and can change much with that order. The plasma energy and colour can be far off if the moments are false. r²SCAN misplaces the f levels of La, so the transitions from or to them are unreliable.", "The lowest plasmon is taken as the first energy at which ε₁ rises through zero with an ε₂ under 2, or under 5 if that zero is sharp. The strongest peak of energy loss can lie far higher. Over 8 eV ε₁ often grazes zero, so the plasmon can be many eV wide, and another zero could have counted. Its energy hasn't been tested against measurement."], "caution": "The crystal's structure or ground state is in some doubt; see the notes after the results.", "structure": {"cell": {"a": 4.606, "b": 4.205, "c": 11.553}, "sites": [["La", "2a", 0, 0, 0], ["La", "2b", 0.5, 0, 0.2765], ["Au", "2a", 0, 0, 0.7164], ["Ga", "2b", 0.5, 0, 0.5619]], "relaxed_in": "r²SCAN", "starting_structure": "a calculated one from the Open Quantum Materials Database"}, "values": {"unscreened_plasma_energy_of_free_electrons_eV": 2.91, "least_unscreened_plasma_energy_over_polarisations_eV": 2.26, "polarisation_of_plasmon_and_onset": "along b", "lowest_plasmon_eV": 12.2, "interband_onset_eV": null, "reflectance_percent": {"450 nm": 52, "550 nm": 57, "633 nm": 57, "650 nm": 57}, "permittivity_at_633_nm": {"ε1": -4.5, "ε2": 18}, "interband_ε2": {"0.5 eV": 66, "0.75 eV": 54, "1 eV": 41, "1.25 eV": 25, "1.5 eV": 21, "2 eV": 17, "3 eV": 5.7, "5 eV": 8.9}, "plasmonic_quality_−ε1/ε2_at_633_nm": 0.25, "colour_CIELAB": {"L*": 80, "a*": -2, "b*": 5, "C*": 5}, "sunlight_absorbed_by_an_opaque_piece_percent": 41, "daylight_through_a_10_nm_film_percent": 30, "width_of_hyperbolic_range_eV": 0.0, "absorption_of_a_small_sphere_in_water_um2_per_um3": {"400 to 700 nm": 27, "700 to 1350 nm": 6.0}, "mean_interband_ε2_from_800_to_2500_nm": 41}, "ground_state": {"method": "r²SCAN", "program": "dft", "energy_above_hull_meV_per_atom": 52, "magnetic_order": "ferromagnetic", "kind_of_order_is_decided_in_this_method": false}, "notes_on_the_results": {"notes": ["The free electrons' plasma energy is 2.91 eV (2.6 along a, 3.7 along b and 2.3 along c). The plasmon is given for light polarised along b, where the crystal conducts best. That polarisation's ε₁ first rises through zero at 3.33 eV, but with an ε₂ of 4.6 that is too damped to count as a plasmon. With such a loss a zero counts only if its width is under a fifth of its energy, and this one's width is 1.39 eV. The lowest zero that is sharp, or has little loss, is the plasmon at 12.20 eV. By axis, the lowest plasmons are: none under 8 eV (a zero at 0.34 eV is too damped) along a, none under 8 eV (a zero at 3.33 eV is too damped) along b and 3.27 eV (a zero at 0.22 eV is too damped) along c.", "Up to 8 eV, the mean ε₂ of the transitions between bands has local peaks of 70 at 0.6 eV, 10 at 4.8 eV and 4.0 at 7.2 eV. For light polarised along b, the ε₂ of the transitions between bands is already over 1 at 0.3 eV, the lowest energy that is looked at, so no onset is given. A clear window, in which it stays under 1 just above the plasmon, is looked for only where the plasmon lies under 5 eV.", "At 633 nm, depending on the polarisation, it reflects 51% along a, 59% along b and 61% along c, a contrast of 10 points.", "Between 0.5 and 5 eV, a small sphere of it in water absorbs with its most prominent peak at 3.08 eV, where its cross-section for each volume is 56 μm² per μm³ and ε is −2.5 + 4.8i for the polarisation that absorbs most. The sphere's plasmon needs ε₁ near −3.5 and a small ε₂.", "From 0.3 eV, the lowest energy that is looked at, to 0.88 eV, ε₁ is negative for one polarisation and positive for another, and that is the widest of several such stretches. But to count as hyperbolic it has to be larger in size than ε₂ in both, and no such range is 0.05 eV wide. Within that stretch it comes nearest at 0.37 eV, where ε is 5.0 + 82i along a, −41 + 69i along b and 39 + 63i along c.", "The remaining notes are on the crystal's structure and ground state.", "The magnetic order is undecided, since a rougher run with opposed spins, which are slight within the atomic spheres, ended near or below parallel spins and wasn't followed up. DFT often gives a metal weak moments that the real one lacks, so this one's may not be real."]}, "run_times": {"this_property": ["r²SCAN single point with independent-particle optics (4 atoms, 1,920 k-points, 960-point k-mesh for the optics, 84 bands, k·p interpolation between the k-points, spin-polarised): 99 s on 16 vCPUs (AMD EPYC)."]}}